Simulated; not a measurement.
{"material": "amorphous SiO₂/largely crystalline HfO₂ with an oxide layer of 75% Mo and 25% Dy", "family": "dipole layers between amorphous silica and largely crystalline hafnia", "design": {"dopant": "Mo", "codopant": "Dy", "share": 25}, "added_cations_1e14_per_cm2": {"Dy": 1.81, "Mo": 5.44}, "method": "Learned potentials made this structure. NEP89 quenched the two films, and PET-MAD relaxed them, and then, with every mass set to 25 u, melted the middle of the stack at 5000 K, held it at 3200 K for 4.5 ps, cooled it to 1400 K in 9 ps and then to 100 K, and relaxed it. r²SCAN in our DFT code at 500 eV (PAW, Γ point, dipole correction) then relaxed it for up to 12 steps, towards 0.12 eV/Å. Atoms tagged 0 stayed where the potentials put them, and those tagged 2 moved as one body. The undoped stacks' and crystalline oxides' values were calculated beforehand in our DFT code, with the same PAW files. A threshold shift is the vacuum step of a blank, which is the same stack with a layer of HfO₂, less this stack's. The learned potential is poor for open 4f shells, so it melted Y in place of Dy, and only the DFT relaxation tells the two apart. There Dy is trivalent, with its 4f electrons held in the core, so their levels are left out of the gap.", "check_against_measurements": "This method missed its check: for six elements, differences between mean shifts were 0.32 V off, where 0.25 was allowed and predicting no change gives 0.44. That supports a large change's direction, and not its size. The other quantities are unchecked. Measured with Dy alone, in other stacks: about −0.25 V from a 1 nm cap, of which an unknown share reached the interface (Van Elshocht et al., Journal of Vacuum Science and Technology B 27, 209, 2009). No measured shift was compared for Mo.", "limits": "There is no silicon channel, gate metal or fixed charge, and the layer was put at the interface by hand. The potentials have no explicit long-range electrostatics. PET-MAD's energies favour large dipoles more than r²SCAN's do, so it probably exaggerates differences between layers. The slab's free faces can set its gap. The melt's height is fixed by an assumed volume for each oxide, which the added thickness mostly repeats.", "note": "This is one small glass. Its step scatters from glass to glass by 0.6 to 1.2 V, depending on the layer, so only the mean of many is a prediction. A state's shares are as our DFT code divides it among the atoms, and another division would give other shares.", "caution": "Some of these results are doubtful; see the notes after them.", "zero_of_the_shifts": "The blank only adds HfO₂ to HfO₂, which should shift nothing, yet its vacuum step lies 0.26 ± 0.05 V from that of the stack with no layer, for an unknown cause. So the zero of these shifts is unsure by about that much, and those from the blank were mostly more negative than the measured ones. This layer's mean shift is negative from the blank and positive from the stack with no layer, so the calculation doesn't show which way it moves a threshold.", "threshold_shift_of_all_cells_V": {"mean": -0.153, "standard_error": 0.077, "cells": 123, "mean_from_the_stack_with_no_layer": 0.105}, "r2SCAN": {"vacuum_step_hafnia_less_silica_eV": -0.056, "slab_gap_eV": 1.907, "highest_filled_state_shares": {"O": 0.95, "Si": 0.0, "Hf": 0.05, "Dy": 0.01, "Mo": 0.0}, "lowest_empty_state_shares": {"O": 0.37, "Si": 0.0, "Hf": 0.05, "Dy": 0.0, "Mo": 0.58}, "threshold_shift_V": -1.332, "largest_force_left_eV_per_angstrom": 1.378, "dopants": {"Dy": {"effective_coordination_number": 5.6, "oxygen_bond_angstrom": 2.276, "share_of_its_oxygens_on_Si": 0.15, "share_of_its_oxygens_on_Hf": 0.62}, "Mo": {"effective_coordination_number": 3.86, "oxygen_bond_angstrom": 1.777, "share_of_its_oxygens_on_Si": 0.17, "share_of_its_oxygens_on_Hf": 0.42}}, "Si_O_Si_bridges": 44, "oxygens_on_one_Si": 8, "O_O_bonds": 0}, "structure_from_the_learned_potentials": {"cell_angstrom": [10.5, 10.5, 30.0], "elements": "O O O Si O O Si Si O O O O O O Si O O Si Si O O O Si O O Si Si Si Si O O O Si Si O O O O O O O O O Si O Si O O O O O O Si Si Si O Si O Si O Si O O Si O Si Si O O O O O O O Hf O O O Hf O O O Hf O O O O Hf Hf Hf O Hf Hf Hf O Hf Hf O Hf O Hf Hf O O O Hf Hf O O O O O Hf O O O Hf O O O Hf Hf O Hf O Hf Hf O O O O O O O O O Hf O O O O O O O O Dy O O O O O O O O Mo Dy O Mo Mo O O O Mo Mo O O Mo O O O O O O", "tags": "00101011101100111000011000001111010101111000110011001100011111110000110021212221121112122211212111211121221221111212221222212111111222112222121211111111111111111111111111111", "positions_angstrom": [[1.993, 1.491, 8.637], [4.124, 2.274, 7.24], [2.098, 9.75, 11.604], [9.264, 4.665, 5.716], [8.582, 9.029, 9.942], [5.684, 2.677, 5.209], [4.807, 9.479, 9.194], [3.871, 4.158, 10.886], [8.051, 1.08, 10.034], [8.797, 4.752, 7.27], [5.991, 10.212, 14.519], [0.941, 5.817, 9.548], [2.145, 7.383, 7.7], [10.11, 0.345, 8.392], [6.686, 5.116, 10.488], [10.163, 9.174, 12.121], [3.591, 3.472, 9.478], [0.971, 0.713, 7.63], [4.201, 2.12, 5.634], [4.209, 0.537, 5.272], [8.827, 8.846, 5.726], [5.291, 0.636, 17.062], [8.649, 10.399, 9.022], [0.707, 1.694, 6.347], [6.186, 9.282, 5.705], [2.077, 8.446, 6.468], [9.853, 7.606, 6.035], [4.667, 9.713, 6.093], [5.806, 0.989, 15.573], [2.607, 4.964, 11.413], [9.005, 4.246, 13.809], [6.742, 4.781, 8.899], [0.854, 7.152, 8.665], [10.04, 3.625, 12.745], [7.365, 2.613, 7.34], [5.13, 5.173, 10.906], [4.688, 10.034, 7.682], [3.676, 8.519, 9.949], [1.285, 7.144, 11.862], [0.746, 8.417, 9.705], [4.527, 0.188, 10.315], [10.065, 7.369, 7.662], [2.804, 2.816, 5.061], [7.881, 3.848, 8.257], [4.471, 9.286, 12.571], [8.408, 2.566, 10.635], [1.689, 9.894, 7.072], [1.978, 3.761, 7.338], [0.037, 4.776, 11.736], [7.352, 6.605, 10.772], [3.549, 8.567, 5.792], [7.71, 10.076, 7.729], [3.65, 9.6, 11.218], [1.208, 5.69, 11.152], [2.926, 2.761, 8.207], [8.186, 3.61, 5.043], [1.425, 3.113, 5.953], [6.152, 8.636, 9.504], [5.917, 9.086, 13.296], [7.078, 1.931, 15.764], [7.291, 8.269, 10.598], [7.009, 8.924, 12.089], [7.309, 3.725, 11.174], [0.947, 8.64, 11.286], [9.304, 6.249, 5.299], [7.235, 2.443, 5.717], [7.643, 9.903, 6.118], [7.726, 0.898, 5.427], [8.971, 3.335, 9.333], [0.659, 3.135, 13.829], [0.268, 4.088, 5.382], [0.856, 7.983, 5.484], [8.211, 4.738, 24.905], [6.798, 2.201, 19.198], [1.667, 2.986, 24.529], [9.332, 1.249, 17.63], [8.209, 1.239, 24.9], [0.195, 9.987, 23.143], [9.582, 8.236, 23.43], [1.622, 4.999, 20.783], [1.701, 8.007, 20.514], [0.193, 2.988, 23.142], [4.981, 1.179, 18.985], [6.377, 6.659, 19.34], [9.219, 6.346, 19.397], [2.918, 9.993, 22.946], [0.998, 0.011, 19.84], [1.668, 9.986, 24.531], [1.668, 6.485, 24.524], [6.918, 6.486, 24.532], [5.972, 4.338, 13.842], [7.953, 3.09, 20.771], [4.334, 8.238, 23.427], [8.127, 9.891, 20.796], [2.962, 8.238, 24.897], [2.615, 9.852, 20.782], [7.874, 6.46, 20.897], [5.578, 8.205, 17.572], [6.914, 2.986, 24.529], [0.884, 0.527, 14.933], [10.476, 4.745, 19.632], [5.459, 8.567, 19.677], [0.519, 1.237, 24.957], [8.669, 9.407, 19.032], [2.962, 4.736, 24.895], [9.581, 1.236, 23.43], [7.928, 2.579, 17.497], [5.77, 8.24, 24.957], [5.444, 2.985, 23.139], [8.928, 1.261, 21.245], [1.164, 2.897, 19.599], [3.683, 1.228, 21.175], [2.919, 3.17, 20.734], [2.92, 6.488, 22.941], [3.852, 9.865, 19.21], [5.446, 6.488, 23.143], [4.329, 1.236, 23.429], [0.521, 4.739, 24.955], [0.963, 6.026, 18.231], [8.169, 9.987, 22.946], [6.917, 9.987, 24.529], [9.58, 4.737, 23.43], [8.212, 8.236, 24.903], [0.606, 1.388, 18.421], [0.521, 8.234, 24.956], [2.961, 6.448, 20.865], [4.7, 8.079, 15.833], [9.061, 3.441, 19.082], [5.404, 6.064, 16.144], [4.083, 4.75, 21.322], [3.634, 6.415, 18.85], [8.168, 6.487, 22.947], [0.196, 6.486, 23.135], [5.769, 4.736, 24.954], [9.433, 4.631, 21.346], [6.211, 10.375, 20.049], [4.333, 4.736, 23.425], [5.768, 1.236, 24.956], [2.915, 2.982, 22.942], [2.96, 1.238, 24.905], [4.147, 8.208, 21.239], [8.166, 2.99, 22.945], [9.4, 8.268, 21.333], [5.448, 9.988, 23.136], [2.967, 7.075, 16.123], [10.402, 8.259, 19.156], [3.977, 2.842, 19.137], [5.886, 7.726, 14.195], [8.809, 9.712, 14.681], [2.181, 0.842, 17.279], [6.842, 8.216, 21.129], [9.461, 2.407, 11.839], [6.907, 4.72, 21.007], [0.681, 2.938, 16.73], [1.722, 10.065, 16.05], [7.59, 5.652, 14.691], [0.745, 5.416, 15.606], [6.53, 6.169, 17.58], [4.496, 3.418, 13.808], [3.386, 9.545, 15.454], [4.175, 3.006, 12.028], [4.609, 1.906, 14.821], [10.484, 3.9, 15.468], [9.811, 8.613, 13.888], [3.269, 4.42, 14.333], [3.012, 4.343, 17.055], [2.587, 5.916, 17.436], [0.727, 9.15, 17.234], [7.96, 6.687, 16.727], [8.814, 4.095, 16.267], [8.933, 7.061, 13.801], [6.712, 4.447, 17.742], [0.831, 8.428, 14.726]]}, "structure_after_r2SCAN": {"cell_angstrom": [10.5, 10.5, 30.0], "elements": "O O O Si O O Si Si O O O O O O Si O O Si Si O O O Si O O Si Si Si Si O O O Si Si O O O O O O O O O Si O Si O O O O O O Si Si Si O Si O Si O Si O O Si O Si Si O O O O O O O Hf O O O Hf O O O Hf O O O O Hf Hf Hf O Hf Hf Hf O Hf Hf O Hf O Hf Hf O O O Hf Hf O O O O O Hf O O O Hf O O O Hf Hf O Hf O Hf Hf O O O O O O O O O Hf O O O O O O O O Dy O O O O O O O O Mo Dy O Mo Mo O O O Mo Mo O O Mo O O O O O O", "tags": "00101011101100111000011000001111010101111000110011001100011111110000110021212221121112122211212111211121221221111212221222212111111222112222121211111111111111111111111111111", "positions_angstrom": [[1.993, 1.491, 8.637], [4.124, 2.274, 7.24], [2.125, 9.6, 11.575], [9.264, 4.665, 5.716], [8.586, 9.009, 9.914], [5.684, 2.677, 5.209], [4.801, 9.345, 9.144], [3.856, 4.117, 10.914], [8.053, 1.074, 10.02], [8.797, 4.752, 7.27], [5.945, 9.808, 14.258], [0.905, 5.798, 9.545], [2.145, 7.383, 7.7], [10.11, 0.345, 8.392], [6.646, 5.063, 10.433], [10.181, 9.119, 12.252], [3.6, 3.469, 9.474], [0.971, 0.713, 7.63], [4.201, 2.12, 5.634], [4.209, 0.537, 5.272], [8.827, 8.846, 5.726], [5.043, -0.264, 16.748], [8.651, 10.394, 9.02], [0.707, 1.694, 6.347], [6.186, 9.282, 5.705], [2.077, 8.446, 6.468], [9.853, 7.606, 6.035], [4.667, 9.713, 6.093], [5.677, 0.405, 15.428], [2.588, 4.928, 11.405], [9.177, 4.093, 14.036], [6.665, 4.698, 8.854], [0.854, 7.152, 8.665], [10.089, 3.503, 12.839], [7.365, 2.613, 7.34], [5.113, 5.143, 10.922], [4.688, 10.034, 7.682], [3.681, 8.326, 9.823], [1.209, 7.06, 11.864], [0.715, 8.392, 9.727], [4.528, -0.053, 10.355], [10.065, 7.369, 7.662], [2.804, 2.816, 5.061], [7.881, 3.848, 8.257], [4.413, 8.786, 12.426], [8.393, 2.557, 10.65], [1.689, 9.894, 7.072], [1.978, 3.761, 7.338], [0.068, 4.643, 11.792], [7.382, 6.514, 10.607], [3.549, 8.567, 5.792], [7.71, 10.076, 7.729], [3.637, 9.299, 11.156], [1.166, 5.613, 11.153], [2.926, 2.761, 8.207], [8.186, 3.61, 5.043], [1.425, 3.113, 5.953], [6.175, 8.526, 9.354], [5.852, 8.641, 13.147], [6.982, 1.227, 15.801], [7.299, 8.167, 10.471], [6.952, 8.713, 11.963], [7.279, 3.707, 11.154], [0.887, 8.571, 11.326], [9.304, 6.249, 5.299], [7.235, 2.443, 5.717], [7.643, 9.903, 6.118], [7.726, 0.898, 5.427], [8.961, 3.344, 9.351], [0.748, 2.82, 13.771], [0.268, 4.088, 5.382], [0.856, 7.983, 5.484], [7.704, 3.785, 24.942], [6.566, 1.216, 19.005], [1.16, 2.033, 24.566], [9.468, 0.47, 17.49], [7.702, 0.286, 24.938], [-0.312, 9.034, 23.181], [9.074, 7.283, 23.467], [1.138, 3.971, 21.121], [1.223, 7.186, 20.713], [-0.314, 2.035, 23.179], [4.802, 0.107, 18.726], [6.278, 5.752, 19.131], [8.918, 5.406, 19.332], [2.411, 9.04, 22.983], [0.832, -0.821, 19.692], [1.16, 9.034, 24.568], [1.16, 5.532, 24.562], [6.411, 5.533, 24.57], [6.176, 3.808, 13.776], [7.559, 2.138, 20.776], [3.826, 7.285, 23.464], [7.696, 8.915, 20.807], [2.454, 7.285, 24.934], [2.333, 8.962, 20.812], [7.528, 5.476, 20.879], [5.566, 7.444, 17.511], [6.407, 2.033, 24.567], [0.564, -0.652, 14.863], [10.176, 3.827, 19.754], [5.026, 7.466, 19.664], [0.012, 0.284, 24.994], [8.466, 8.636, 19.07], [2.455, 3.783, 24.932], [9.074, 0.284, 23.467], [7.926, 1.68, 17.522], [5.263, 7.287, 24.994], [4.936, 2.032, 23.176], [8.438, 0.294, 21.296], [0.981, 2.13, 19.436], [3.202, 0.282, 21.365], [2.599, 2.211, 20.789], [2.413, 5.535, 22.978], [3.554, 8.928, 19.193], [4.939, 5.535, 23.18], [3.822, 0.283, 23.467], [0.013, 3.786, 24.992], [1.009, 5.204, 18.744], [7.662, 9.034, 22.983], [6.41, 9.034, 24.566], [9.072, 3.784, 23.467], [7.705, 7.284, 24.94], [0.724, 0.549, 18.26], [0.014, 7.281, 24.993], [2.372, 5.544, 20.924], [4.712, 7.358, 15.797], [8.79, 2.486, 19.203], [5.677, 5.45, 15.89], [3.64, 3.831, 21.286], [3.505, 5.93, 19.09], [7.661, 5.534, 22.984], [-0.311, 5.533, 23.172], [5.262, 3.783, 24.991], [8.96, 3.733, 21.373], [5.868, 9.329, 19.927], [3.825, 3.783, 23.462], [5.26, 0.283, 24.993], [2.408, 2.029, 22.979], [2.453, 0.285, 24.942], [3.701, 7.275, 21.294], [7.658, 2.037, 22.982], [8.928, 7.273, 21.332], [4.941, 9.035, 23.174], [3.129, 6.287, 16.378], [10.106, 7.366, 19.19], [3.64, 1.572, 19.194], [5.895, 7.262, 14.026], [8.612, 8.776, 14.945], [2.13, -0.29, 17.058], [6.391, 7.186, 21.101], [9.379, 2.37, 11.9], [6.484, 3.766, 20.882], [1.106, 2.055, 16.492], [1.56, 8.905, 15.93], [7.537, 5.552, 14.379], [0.967, 4.71, 16.112], [6.73, 5.428, 17.405], [4.614, 3.055, 13.785], [3.207, 8.559, 15.184], [4.155, 2.919, 11.994], [4.602, 1.491, 14.711], [10.726, 3.217, 15.599], [9.761, 8.134, 13.856], [3.536, 4.122, 14.476], [3.136, 3.687, 17.459], [2.52, 5.207, 17.662], [0.765, 7.958, 17.233], [8.171, 5.978, 16.527], [9.189, 3.056, 16.469], [8.806, 6.772, 13.092], [6.889, 3.708, 17.508], [0.588, 7.335, 14.709]]}, "notes_on_the_results": {"known_limit": "Where our DFT code holds a lanthanide's 4f shell in the core, it uses pslibrary's PAW files with an added f projector. That projector was set by agreement with VASP, so a repeat in VASP isn't wholly independent. "}, "run_times": ["melt and quench of 2 cells with the learned potential PET-MAD, 64 runs (173 atoms): 3,286 to 8,444 s each on 4 vCPUs (AMD EPYC, Intel Xeon).", "r²SCAN relaxation in our DFT code, 126 runs (173 atoms): 131 to 970 s each on 16 vCPUs (AMD EPYC, Intel Xeon).", "HSE06 single point in our DFT code, 4 runs (173 atoms): 811 to 1,374 s each on 16 vCPUs (AMD EPYC, Intel Xeon)."]}